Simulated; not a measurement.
{"material": "amorphous Nb₆₉Ti₃₁ oxide", "family": "optical oxide films and glasses", "design": {"base": "Nb", "second": "Ti", "second_percent": 31, "third": null, "third_percent": 0, "fourth": null, "fourth_percent": 0}, "nominal_atomic_percent": {"Nb": 20.63, "O": 70.1, "Ti": 9.27}, "method": "One cell of this glass, which learned potentials quenched from the melt and DFT then relaxed. One cell's values scatter about the glass's. Springs kept the hot anions from pairing. So fast a quench leaves more disorder than a real glass has, and the composition may really crystallise or unmix. VASP then calculated the cells in r²SCAN+rVV10 at one k-point, without spin. A cell counts as relaxed if no force is over 0.15 eV/Å. A learned potential proposes how the ions follow a strain or a field, and directions in which it slides are pinned. That can leave one cell's modulus a fifth too high. The moduli are Voigt's averages, an upper bound. Neighbours are counted within 1.32 times the cation's usual distance to its three nearest anions, and their means are over the cations. The mean bond length averages each kind of bond's median. The formation energy is from the elements' crystals and molecules, whose runs had their own cutoff and k-meshes, with no correction. The electrons' responses are plain r²SCAN's. The spectrum is of independent electrons on a finer mesh, with the empty bands raised by HSE06's shift. Tauc's line is fitted where α is 30,000 to 200,000 per cm, and no gap is given where it ends well below the cells' lowest transitions. The index is at 633 nm, from ε∞ in a finite field, with that spectrum's dispersion.", "check_against_measurements": {"summary": "Against measurements on dense films and bulk glasses of oxides and oxynitrides, this method's mean error, and its root-mean-square error in a change, were: density 1% low and 5% (45 cases); Young's modulus 18% low and 21% (29 cases); index 1% high and 3% (34 cases); dielectric constant κ 3% low and 37% (76 cases); Tauc gap 13% low and 23% (31 cases, and 1 with no value). Over amorphous materials of all sorts, they were 1% high and 2% for 50 bond lengths, and 1% high and 13% for 53 coordination numbers. No formation energy or thermal conductivity was compared.", "properties": {"density": {"bar": "met", "least_change_taken_as_resolved": "12%"}, "Young's modulus": {"bar": "missed, with an error in a change of 21% (23% among films), against a bar of 11% and 64% for predicting no change", "least_change_taken_as_resolved": "26%"}, "refractive index": {"bar": "missed, with an error in a change of 4.1% among films, against a bar of 3.5% and 19% for predicting no change", "least_change_taken_as_resolved": "7%"}, "dielectric constant κ": {"bar": "missed, with an error in a change of 37% (45% among films), against a bar of 15% and 90% for predicting no change", "least_change_taken_as_resolved": "57%"}, "Tauc gap": {"bar": "missed, with an error in a change of 23%, against a bar of 9% and 39% for predicting no change", "least_change_taken_as_resolved": "26%"}, "mean bond length": {"bar": "missed, with an error in a change of 2.7% among films, against a bar of 2% and 22% for predicting no change", "least_change_taken_as_resolved": "4%"}, "mean coordination number": {"bar": "missed, with an error in a change of 13% (15% among films), against a bar of 10% and 69% for predicting no change", "least_change_taken_as_resolved": "17%"}}}, "atoms_in_the_cell": {"Nb": 20, "O": 68, "Ti": 9}, "density_g_per_cm3": 4.255, "youngs_modulus_gpa": 98.461, "mean_coordination": 5.621, "mean_bond_length_angstrom": 1.957, "formation_energy_ev_per_atom": -2.976, "static_dielectric_constant": 30.197, "refractive_index": 2.267, "tauc_gap_ev": 4.12, "bulk_modulus_gpa": 67.256, "shear_modulus_gpa": 39.196, "electronic_dielectric_constant": 4.847, "hse06_gap_between_levels_at_gamma_ev": 4.149, "failures": [], "structure_from_the_learned_potential": {"cubic_cell_side_angstrom": 10.958, "positions_angstrom": {"Nb": [[7.695, 7.361, 5.568], [3.931, 2.427, 2.826], [6.47, 9.561, 0.249], [7.002, 1.48, 7.551], [9.265, 0.714, 9.629], [10.676, 0.736, 1.685], [8.617, 4.744, 2.335], [4.212, 7.525, 0.365], [3.479, 1.824, 6.477], [0.146, 2.001, 7.157], [1.054, 5.217, 8.992], [10.681, 8.525, 9.956], [1.278, 4.194, 1.561], [8.576, 1.816, 4.426], [5.355, 5.859, 3.513], [7.491, 10.073, 3.685], [7.907, 8.936, 8.365], [10.103, 8.219, 2.665], [10.932, 6.169, 6.186], [6.803, 2.289, 0.486]], "O": [[10.65, 4.16, 2.625], [0.569, 3.608, 7.964], [8.073, 10.091, 10.144], [3.793, 7.774, 9.527], [5.13, 1.798, 7.551], [0.629, 2.139, 1.062], [0.617, 4.654, 10.768], [4.144, 2.072, 4.576], [0.096, 1.423, 9.159], [2.009, 3.036, 3.178], [3.733, 0.062, 5.916], [9.049, 7.744, 9.405], [10.384, 1.665, 3.413], [5.685, 2.626, 1.93], [2.195, 1.257, 7.903], [6.424, 8.684, 4.848], [2.604, 8.294, 1.363], [10.544, 8.189, 0.793], [9.372, 6.487, 2.285], [0.864, 7.084, 9.65], [0.734, 4.862, 5.037], [3.657, 0.685, 2.213], [3.313, 9.055, 3.893], [8.297, 3.689, 3.798], [7.229, 9.31, 1.914], [2.617, 0.006, 10.615], [6.904, 7.505, 7.38], [9.585, 10.059, 2.563], [9.168, 1.588, 7.763], [6.401, 6.024, 5.128], [3.599, 3.774, 6.396], [7.732, 1.094, 2.945], [2.011, 5.734, 2.177], [0.459, 7.985, 6.071], [10.08, 2.713, 5.652], [10.868, 10.51, 10.628], [2.813, 4.487, 9.213], [4.464, 4.34, 3.315], [4.581, 9.554, 0.65], [9.186, 6.162, 5.395], [1.062, 9.454, 8.498], [3.481, 6.419, 4.681], [4.66, 6.079, 7.524], [1.848, 5.975, 7.225], [5.612, 3.195, 10.295], [1.556, 2.24, 5.666], [8.562, 10.945, 5.028], [0.786, 7.857, 3.425], [7.335, 2.261, 5.888], [8.174, 3.724, 0.851], [3.07, 3.297, 0.933], [6.868, 5.587, 2.452], [6.234, 0.511, 0.437], [9.05, 1.277, 0.47], [8.937, 8.627, 6.668], [9.676, 9.997, 8.472], [0.19, 0.088, 6.367], [1.18, 10.565, 2.032], [4.511, 7.18, 2.48], [4.416, 8.685, 6.658], [6.124, 9.003, 9.152], [7.155, 10.648, 7.431], [6.076, 7.616, 0.277], [5.756, 10.758, 4.013], [7.513, 1.758, 9.453], [10.377, 5.787, 7.889], [4.316, 5.614, 0.297], [8.639, 8.319, 4.049]], "Ti": [[2.868, 10.265, 1.331], [4.98, 7.802, 8.043], [3.412, 5.538, 6.375], [4.592, 9.666, 5.025], [4.001, 4.053, 10.527], [0.549, 3.153, 4.357], [2.651, 7.462, 3.214], [10.76, 9.475, 6.94], [1.47, 0.134, 9.293]]}}, "structure_relaxed_by_dft": {"cubic_cell_side_angstrom": 10.963, "positions_angstrom": {"Nb": [[7.689, 7.391, 5.559], [3.926, 2.447, 2.841], [6.471, 9.552, 0.244], [6.986, 1.502, 7.567], [9.276, 0.717, 9.63], [10.689, 0.721, 1.698], [8.647, 4.732, 2.342], [4.212, 7.521, 0.363], [3.455, 1.825, 6.467], [0.154, 1.994, 7.189], [1.05, 5.238, 8.994], [10.675, 8.531, 9.967], [1.281, 4.184, 1.544], [8.599, 1.819, 4.434], [5.389, 5.862, 3.5], [7.497, 10.096, 3.676], [7.908, 8.964, 8.36], [10.108, 8.222, 2.672], [10.933, 6.174, 6.176], [6.797, 2.291, 0.484]], "O": [[10.658, 4.152, 2.638], [0.559, 3.617, 7.968], [8.085, 10.098, 10.147], [3.807, 7.782, 9.533], [5.117, 1.775, 7.542], [0.639, 2.137, 1.083], [0.605, 4.642, 10.772], [4.144, 2.081, 4.598], [0.111, 1.418, 9.185], [2.013, 3.038, 3.186], [3.68, 0.048, 5.903], [9.041, 7.762, 9.415], [10.392, 1.652, 3.426], [5.665, 2.635, 1.916], [2.18, 1.248, 7.915], [6.424, 8.693, 4.822], [2.599, 8.264, 1.345], [10.544, 8.207, 0.804], [9.374, 6.492, 2.289], [0.865, 7.083, 9.664], [0.753, 4.862, 5.042], [3.645, 0.705, 2.221], [3.311, 9.096, 3.811], [8.296, 3.686, 3.808], [7.251, 9.317, 1.906], [2.618, 10.922, 10.654], [6.906, 7.527, 7.382], [9.594, 10.077, 2.575], [9.191, 1.596, 7.78], [6.395, 6.048, 5.137], [3.592, 3.779, 6.43], [7.735, 1.097, 2.947], [2.018, 5.73, 2.169], [0.465, 7.984, 6.066], [10.091, 2.711, 5.651], [10.884, 10.5, 10.63], [2.809, 4.513, 9.222], [4.472, 4.348, 3.341], [4.593, 9.549, 0.68], [9.198, 6.192, 5.375], [1.062, 9.446, 8.505], [3.437, 6.441, 4.676], [4.656, 6.083, 7.523], [1.847, 5.986, 7.225], [5.608, 3.191, 10.283], [1.558, 2.246, 5.681], [8.561, 10.947, 5.034], [0.78, 7.846, 3.439], [7.345, 2.234, 5.896], [8.19, 3.706, 0.87], [3.067, 3.307, 0.935], [6.889, 5.58, 2.448], [6.253, 0.516, 0.438], [9.096, 1.268, 0.47], [8.941, 8.638, 6.665], [9.692, 10.01, 8.47], [0.182, 0.09, 6.359], [1.18, 10.542, 2.036], [4.517, 7.177, 2.483], [4.429, 8.681, 6.63], [6.124, 9.019, 9.158], [7.178, 10.666, 7.449], [6.091, 7.616, 0.268], [5.745, 10.782, 4.023], [7.537, 1.777, 9.461], [10.377, 5.804, 7.888], [4.323, 5.611, 0.304], [8.641, 8.337, 4.045]], "Ti": [[2.882, 10.239, 1.387], [4.984, 7.805, 8.023], [3.407, 5.545, 6.365], [4.559, 9.693, 4.989], [4.003, 4.055, 10.529], [0.541, 3.158, 4.364], [2.643, 7.44, 3.209], [10.774, 9.481, 6.936], [1.484, 0.11, 9.32]]}}, "run_times": ["melt and quench on the learned potential PET-MAD-S 1.6 (with VASP's single points, to correct its pressure), 6 runs (97 atoms): 8,108 to 8,432 s each on 4 vCPUs (AMD EPYC).", "r²SCAN+rVV10 relaxation in VASP, 6 runs (97 atoms): 582 to 1,464 s each on 16 vCPUs (AMD EPYC, Intel Xeon).", "r²SCAN response to a field in VASP, 4 runs (97 atoms): 2,098 to 3,795 s each on 16 vCPUs (AMD EPYC, Intel Xeon).", "r²SCAN response to a field in VASP (again, by damped steps, as the Born charges had missed their sum rule), 3 runs (97 atoms): 5,636 to 6,547 s each on 16 vCPUs (AMD EPYC).", "r²SCAN+rVV10 force constants in VASP, 4 runs (97 atoms): 635 to 1,231 s each on 16 vCPUs (AMD EPYC, Intel Xeon).", "r²SCAN+rVV10 elastic constants in VASP, 6 runs (97 atoms): 940 to 1,715 s each on 16 vCPUs (AMD EPYC, Intel Xeon).", "HSE06 levels in VASP, 4 runs (97 atoms): 239 to 361 s each on 16 vCPUs (AMD EPYC).", "r²SCAN optical spectrum in VASP, 4 runs (97 atoms): 762 to 1,286 s each on 16 vCPUs (AMD EPYC)."]}